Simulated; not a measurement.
{"formula": "CaRu2Sn2B", "space_group": "P4/mmm", "property": "Mössbauer parameters", "of": {"nucleus": "119Sn"}, "method": {"name": "r²SCAN", "program": "dft", "known_error": "In our tests its isomer shifts missed 27 measured ones by 0.12 mm/s on average, and its splittings were typically a quarter off, and too large for tin(II)."}, "notes": ["The parameters are for atoms at rest. Velocities are for the γ ray of 23.87 keV. The splitting has the sign of eQVzz, for the excited level's tabulated quadrupole moment Q of −132 mb (Stone, IAEA, INDC(NDS)-0833, 2021).", "The isomer shift is against CaSnO₃ or SnO₂, from the density at the nucleus by a straight line that is fitted to the measured shifts of 27 sites. How well it ranks similar crystals hasn't been tested.", "Spin–orbit coupling is left out, which can move the gradients at and beside Sn. In our tests it moved some heavy elements' by next to nothing, and Bi's in Bi₂Se₃ by over half."], "structure": {"cell": {"a": 4.239, "c": 6.143}, "sites": [["Ca", "1a", 0, 0, 0], ["Ru", "2e", 0, 0.5, 0.5], ["Sn", "2h", 0.5, 0.5, 0.2318], ["B", "1b", 0, 0, 0.5]], "relaxed_in": "r²SCAN", "starting_structure": "a calculated one from the Alexandria database"}, "values": {"sites": {"Sn": {"isomer_shift_mm_per_s": 1.69, "quadrupole_splitting_mm_per_s": -0.25, "Vzz_1e21_V_per_m2": 3.03, "asymmetry": 0, "Vzz_axis": "along c (towards a neighbouring Sn)"}}}, "ground_state": {"method": "r²SCAN", "program": "dft", "energy_above_hull_meV_per_atom": 42, "magnetic_order": "none"}, "notes_on_the_results": {"notes": ["By Löwdin's projections, Sn's valence shell holds 1.30 s and 2.78 p electrons, of which the p orbital along the axis of Vzz holds 0.85 electrons, and the two across it 0.96 each on average. These counts move charge from anions to cations, so they compare only between sites with like neighbours, and to about 0.03 electron. In our tests an imbalance of under 0.2 electron followed the gradient poorly. In a few test crystals an s electron was worth about +3.6 mm/s of shift, and a p electron −0.4."]}, "run_times": {"this_property": ["r²SCAN single point with electric field gradients (6 atoms, 3,528 k-points): 13 s on 16 vCPUs (AMD EPYC).", "r²SCAN single point with electric field gradients (6 atoms, 1,694 k-points): 17 s on 4 vCPUs (Intel Xeon).", "r²SCAN single point (6 atoms, 810 k-points): 15 s on 4 vCPUs (AMD EPYC).", "Together these used 5.6 vCPU-minutes."]}}